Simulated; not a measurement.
{"formula": "Mg2NiRuSb2", "space_group": "Ibam", "property": "electric field gradients and quadrupole couplings", "method": {"name": "r²SCAN", "program": "our DFT code", "known_error": "In our tests on 74 crystals, 83 quadrupole couplings of various elements lay typically 10% from the measured ones, and within 25% four times in five, though small ones can be far off."}, "notes": ["The gradients are for atoms at rest. Vzz is the tensor's principal value of largest size. A coupling is the size of eQVzz/h, for the isotope's tabulated quadrupole moment Q (Stone, IAEA, INDC(NDS)-0833, 2021).", "Spin–orbit coupling is left out, which can move the gradients at and beside Sb. In our tests it moved some heavy elements' by next to nothing, and Bi's in Bi₂Se₃ by over half.", "The gradient at Ni is less sure than the known error says. In our repeats of gradients over 0.3 × 10²¹ V/m² that passed our other checks, our DFT code's and VASP's sizes differed by over a quarter at 17 of 48 sites of Ni and 12 of 44 of Ir, against 4% of all others."], "caution": "Some of these results are doubtful; see the notes after them.", "structure": {"cell": {"a": 5.932, "b": 12.446, "c": 6.138}, "sites": [["Mg", "8j", 0.2502, 0.1399, 0], ["Ni", "4a", 0, 0, 0.25], ["Ru", "4b", 0.5, 0, 0.25], ["Sb", "8j", 0.2437, 0.874, 0]], "relaxed_in": "r²SCAN", "starting_structure": "a calculated one from the Alexandria database"}, "values": {"sites": {"Mg": {"Vzz_1e21_V_per_m2": -0.75, "asymmetry": 0.01, "isotope": "25Mg", "quadrupole_coupling_size_MHz": 3.6, "highest_NQR_line_MHz": 1.08}, "Ni": {"Vzz_1e21_V_per_m2": -1.38, "asymmetry": 0.88, "isotope": "61Ni", "quadrupole_coupling_size_MHz": 5.39, "highest_NQR_line_MHz": 3.02}, "Ru": {"Vzz_1e21_V_per_m2": 2.97, "asymmetry": 0.87, "isotope": "101Ru", "quadrupole_coupling_size_MHz": 33.1, "highest_NQR_line_MHz": 8.93}, "Sb": {"Vzz_1e21_V_per_m2": -14.9, "asymmetry": 0.11, "Vzz_axis": "towards a neighbouring Mg", "isotope": "121Sb", "quadrupole_coupling_size_MHz": 195, "highest_NQR_line_MHz": 58.4}}}, "ground_state": {"method": "r²SCAN", "program": "our DFT code", "energy_above_hull_meV_per_atom": 53, "magnetic_order": "none"}, "notes_on_the_results": {"notes": ["Among the atoms of Sb, Vzz lies along 2 different directions.", "By Löwdin's projections, Sb's p orbital along the axis of Vzz holds 1.47 electrons, and the two across it 1.32 each on average. These counts move charge from anions to cations, so they compare only between sites with like neighbours, and to about 0.03 electron. In our tests an imbalance of under 0.2 electron followed the gradient poorly.", "At Mg, Ni and Ru, a coarser mesh of k-points may change the gradient by up to a quarter, or by 0.04 × 10²¹ V/m² where it is small.", "Where the asymmetry is near 1, Vzz's sign and axis say little."]}, "run_times": {"this_property": ["Our DFT code, r²SCAN single point with electric field gradients, 2 runs (12 atoms): 15 s (432 k-points) and 17 s (864 k-points) on 16 vCPUs.", "Our DFT code, r²SCAN single point (12 atoms, 432 k-points): 19 s on 16 vCPUs (Intel Xeon).", "Together these used 14 vCPU-minutes."]}}